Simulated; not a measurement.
{"material": "amorphous SiO₂/largely crystalline HfO₂ with an oxide layer of Al, at 3.6×10¹⁴ cations/cm²", "family": "thinner and thicker dipole layers between amorphous silica and largely crystalline hafnia", "design": {"dopant": "Al", "codopant": null, "share": 50, "cations": 4}, "added_cations_1e14_per_cm2": {"Al": 3.63}, "method": "Learned potentials made this structure. NEP89 quenched the two films, and PET-MAD relaxed them, and then, with every mass set to 25 u, melted the middle of the stack at 5000 K, held it at 3200 K for 4.5 ps, cooled it to 1400 K in 9 ps and then to 100 K, and relaxed it. r²SCAN at 500 eV (PAW, Γ point, dipole correction) then relaxed it for up to 12 steps, towards 0.12 eV/Å. Atoms tagged 0 stayed where the potentials put them, and those tagged 2 moved as one body. The undoped stacks' and crystalline oxides' values were calculated beforehand in the DFT code, with the same PAW files. A threshold shift is the vacuum step of a blank, which is the same stack with a layer of HfO₂, less this stack's. The blank's layer has as many cations as this one. What HSE06 adds to the blank is taken from a blank with eight. No cell was tested for whether bonds still join the silica to the hafnia.", "check_against_measurements": "At this dose the method failed its check. With La, Al and Y, mean shifts from the blank were 0.165 V off, where predicting no shift gives 0.166, though the three came out in the measured order. From the stack with no layer, which wasn't the check's zero, they were 0.05 V off. The measured values were interpolated or scaled from other doses, and the other elements and quantities are unchecked at this one. Measured with Al alone, in other stacks: +40 mV for each 10¹⁴/cm² (Suarez-Segovia et al., IEEE Electron Device Letters), and +0.12 V for 0.56 nm of its oxide (Zheng et al., IEEE Transactions on Electron Devices, 2022).", "limits": "There is no silicon channel, gate metal or fixed charge, and the layer was put at the interface by hand. The potentials have no explicit long-range electrostatics. PET-MAD's energies favour large dipoles more than r²SCAN's do, so it probably exaggerates differences between layers. The slab's free faces can set its gap. The melt's height is fixed by an assumed volume for each oxide, which the added thickness mostly repeats.", "note": "This is one small glass. Its step scatters from glass to glass by 0.6 to 1.2 V, depending on the layer, so only the mean of many is a prediction. A state's shares are as the DFT code divides it among the atoms, and another division would give other shares.", "zero_of_the_shifts": "The blank only adds HfO₂ to HfO₂, which should shift nothing, yet its vacuum step lies 0.21 ± 0.05 V from that of the stack with no layer, for an unknown cause. So the zero of these shifts is unsure by about that much, and those from the blank were mostly more negative than the measured ones.", "threshold_shift_of_all_cells_V": {"mean": 0.254, "standard_error": 0.081, "cells": 128, "mean_from_the_stack_with_no_layer": 0.468}, "r2SCAN": {"vacuum_step_hafnia_less_silica_eV": -1.951, "slab_gap_eV": 3.784, "highest_filled_state_shares": {"O": 0.95, "Si": 0.02, "Hf": 0.02, "Al": 0.01}, "lowest_empty_state_shares": {"O": 0.4, "Si": 0.0, "Hf": 0.6, "Al": 0.0}, "threshold_shift_V": 0.409, "largest_force_left_eV_per_angstrom": 0.119, "dopants": {"Al": {"effective_coordination_number": 4.25, "oxygen_bond_angstrom": 1.821, "share_of_its_oxygens_on_Si": 0.44, "share_of_its_oxygens_on_Hf": 0.67}}, "Si_O_Si_bridges": 41, "oxygens_on_one_Si": 14, "O_O_bonds": 0}, "structure_from_the_learned_potentials": {"cell_angstrom": [10.5, 10.5, 28.0], "elements": "O Si Si Si O O O Si O O O O O O O Si O O Si Si O O Si O O Si O O Si O Si O Si O Si O O O Si O O O O O Si Si O O O Si O O O O Si O O Si O O O O O Si O Si O Si Si Si O O O O O Hf O Hf O O Hf Hf Hf Hf Hf O O O Hf O O O O Hf O Hf O O O O O O O O O O O O O Hf O Hf Hf O Hf Hf O O O O Hf Hf O O O Hf O O Hf O Hf Hf Hf O O O Hf O O O O Hf O O O O Al O Al O O Al O Al", "tags": "1110101001101010110001001000111010000111111011110110101010000101001110101111211111112121212222212212122212221221222111112111222111222211221221211111111111", "positions_angstrom": [[10.221, 0.524, 12.18], [6.829, 8.292, 10.56], [0.819, 10.209, 11.174], [6.634, 8.382, 7.714], [7.793, 1.685, 12.356], [3.826, 2.789, 9.029], [8.35, 7.67, 10.685], [9.465, 2.589, 8.482], [0.504, 2.255, 8.018], [7.862, 4.779, 14.263], [10.348, 9.177, 10.413], [0.215, 10.23, 7.976], [6.285, 9.428, 11.56], [9.564, 5.928, 6.295], [4.648, 1.029, 12.422], [0.152, 10.073, 6.34], [2.397, 4.928, 10.159], [7.275, 5.289, 11.784], [8.408, 1.641, 6.045], [4.251, 2.934, 7.49], [5.741, 6.997, 7.716], [10.001, 2.777, 12.911], [5.97, 5.375, 7.637], [7.142, 5.053, 6.573], [4.332, 8.978, 13.272], [5.689, 0.572, 6.307], [8.088, 7.968, 7.171], [10.138, 7.206, 8.605], [9.284, 1.863, 11.735], [9.328, 6.428, 13.299], [6.133, 5.391, 10.599], [8.391, 1.663, 7.68], [3.537, 3.767, 10.341], [6.766, 9.087, 9.156], [2.854, 0.858, 6.353], [1.548, 0.157, 5.681], [4.211, 0.313, 5.637], [1.201, 0.928, 10.173], [9.915, 7.658, 10.15], [2.653, 4.508, 16.371], [5.851, 6.993, 10.535], [6.752, 7.216, 13.708], [4.852, 4.499, 10.973], [4.683, 4.481, 7.19], [6.633, 4.138, 15.189], [5.315, 10.077, 12.686], [3.63, 3.002, 14.099], [9.286, 2.313, 10.16], [3.076, 2.492, 6.428], [7.263, 1.478, 13.9], [2.832, 6.886, 11.948], [6.43, 4.784, 9.073], [0.377, 6.617, 10.895], [9.149, 4.119, 8.086], [2.634, 3.24, 15.346], [2.651, 0.53, 7.963], [2.157, 9.531, 11.593], [9.586, 7.378, 7.072], [9.504, 0.503, 5.647], [8.792, 3.213, 5.646], [6.974, 1.133, 5.457], [3.025, 2.8, 11.499], [6.045, 9.573, 6.802], [3.371, 1.969, 12.814], [5.433, 1.809, 7.344], [8.686, 4.574, 6.592], [8.394, 1.305, 15.035], [7.712, 6.053, 13.187], [1.763, 5.886, 11.349], [1.196, 0.878, 8.597], [7.289, 3.968, 16.666], [10.424, 8.464, 6.174], [9.952, 5.228, 17.507], [7.5, 9.673, 17.014], [1.482, 2.265, 18.795], [4.62, 0.613, 17.124], [10.17, 1.016, 20.728], [3.131, 3.625, 18.332], [3.275, 6.971, 17.016], [8.523, 7.803, 18.88], [10.298, 7.846, 14.765], [10.274, 3.611, 18.451], [1.222, 6.163, 17.137], [6.654, 8.462, 18.373], [6.67, 4.795, 22.117], [2.693, 10.152, 17.538], [4.921, 8.747, 22.481], [4.71, 2.276, 18.855], [4.921, 7.379, 21.011], [10.039, 10.3, 17.97], [3.165, 3.545, 20.531], [6.669, 6.263, 20.722], [10.173, 3.545, 20.534], [10.169, 4.794, 22.12], [3.167, 1.016, 20.726], [8.433, 1.008, 17.006], [4.916, 3.498, 22.481], [1.422, 8.744, 22.483], [5.076, 9.878, 15.789], [10.168, 6.264, 20.726], [1.351, 7.731, 18.851], [1.421, 3.497, 22.493], [1.418, 0.687, 22.543], [8.419, 0.69, 22.542], [5.034, 9.807, 18.543], [8.416, 5.942, 22.54], [6.676, 3.543, 20.534], [4.92, 0.688, 22.535], [1.395, 8.429, 13.935], [4.92, 2.129, 21.01], [6.677, 8.792, 20.528], [1.073, 0.813, 17.102], [1.419, 7.379, 21.008], [1.418, 5.94, 22.541], [8.42, 7.381, 21.009], [10.39, 4.65, 13.837], [8.619, 8.85, 14.769], [0.608, 5.922, 15.182], [2.102, 1.126, 13.232], [1.61, 4.855, 18.712], [10.169, 10.041, 22.114], [3.32, 8.462, 18.427], [8.385, 2.49, 18.83], [4.91, 4.71, 18.013], [3.171, 6.265, 20.726], [6.672, 10.044, 22.113], [10.172, 8.793, 20.527], [0.083, 7.9, 16.78], [6.464, 3.3, 18.336], [6.156, 7.366, 16.668], [1.419, 2.132, 21.017], [8.421, 2.133, 21.015], [3.168, 10.04, 22.113], [8.424, 3.499, 22.492], [10.112, 2.278, 16.976], [5.35, 5.083, 15.35], [3.168, 4.793, 22.118], [6.673, 1.015, 20.723], [4.974, 7.358, 18.963], [4.921, 5.941, 22.543], [8.423, 8.747, 22.484], [6.704, 8.7, 15.139], [3.169, 8.792, 20.526], [6.492, 0.006, 13.815], [1.221, 4.9, 12.535], [6.464, 1.582, 17.221], [10.135, 8.551, 18.473], [6.333, 2.712, 14.41], [2.722, 8.412, 12.786], [1.088, 3.106, 14.807], [3.007, 2.098, 16.549], [4.863, 6.062, 16.76], [0.527, 0.441, 15.298], [0.561, 1.494, 13.896]]}, "structure_after_r2SCAN": {"cell_angstrom": [10.5, 10.5, 28.0], "elements": "O Si Si Si O O O Si O O O O O O O Si O O Si Si O O Si O O Si O O Si O Si O Si O Si O O O Si O O O O O Si Si O O O Si O O O O Si O O Si O O O O O Si O Si O Si Si Si O O O O O Hf O Hf O O Hf Hf Hf Hf Hf O O O Hf O O O O Hf O Hf O O O O O O O O O O O O O Hf O Hf Hf O Hf Hf O O O O Hf Hf O O O Hf O O Hf O Hf Hf Hf O O O Hf O O O O Hf O O O O Al O Al O O Al O Al", "tags": "1110101001101010110001001000111010000111111011110110101010000101001110101111211111112121212222212212122212221221222111112111222111222211221221211111111111", "positions_angstrom": [[10.232, 0.33, 12.152], [6.848, 8.21, 10.523], [0.858, 10.069, 11.13], [6.634, 8.382, 7.714], [7.782, 1.344, 12.306], [3.826, 2.789, 9.029], [8.349, 7.562, 10.661], [9.465, 2.589, 8.482], [0.504, 2.255, 8.018], [7.841, 4.461, 14.233], [10.32, 9.107, 10.374], [0.215, 10.23, 7.976], [6.325, 9.286, 11.578], [9.564, 5.928, 6.295], [4.648, 0.795, 12.38], [0.152, 10.073, 6.34], [2.327, 4.777, 10.128], [7.281, 5.082, 11.727], [8.408, 1.641, 6.045], [4.251, 2.934, 7.49], [5.741, 6.997, 7.716], [9.922, 2.527, 12.905], [5.97, 5.375, 7.637], [7.142, 5.053, 6.573], [4.301, 8.739, 13.204], [5.689, 0.572, 6.307], [8.088, 7.968, 7.171], [10.138, 7.206, 8.605], [9.254, 1.648, 11.691], [9.309, 6.124, 13.296], [6.112, 5.318, 10.595], [8.391, 1.663, 7.68], [3.522, 3.692, 10.356], [6.766, 9.087, 9.156], [2.854, 0.858, 6.353], [1.548, 0.157, 5.681], [4.211, 0.313, 5.637], [1.239, 0.831, 10.179], [9.91, 7.582, 10.148], [2.623, 4.025, 16.377], [5.863, 6.921, 10.544], [6.706, 6.875, 13.67], [4.811, 4.465, 10.974], [4.683, 4.481, 7.19], [6.643, 3.766, 15.158], [5.294, 9.847, 12.678], [3.633, 2.656, 14.098], [9.28, 2.21, 10.15], [3.076, 2.492, 6.428], [7.288, 1.128, 13.861], [2.819, 6.619, 11.97], [6.43, 4.784, 9.073], [0.36, 6.534, 10.901], [9.149, 4.119, 8.086], [2.602, 2.798, 15.318], [2.651, 0.53, 7.963], [2.144, 9.274, 11.512], [9.586, 7.378, 7.072], [9.504, 0.503, 5.647], [8.792, 3.213, 5.646], [6.974, 1.133, 5.457], [3.081, 2.669, 11.496], [6.045, 9.573, 6.802], [3.367, 1.729, 12.747], [5.433, 1.809, 7.344], [8.686, 4.574, 6.592], [8.441, 0.923, 14.966], [7.702, 5.742, 13.166], [1.698, 5.709, 11.329], [1.196, 0.878, 8.597], [7.295, 3.529, 16.633], [10.424, 8.464, 6.174], [9.97, 4.692, 17.415], [7.491, 9.203, 17.01], [1.488, 1.692, 18.732], [4.592, 0.099, 17.093], [10.175, 0.386, 20.65], [3.12, 3.081, 18.281], [3.283, 6.473, 16.953], [8.532, 7.23, 18.806], [10.318, 7.496, 14.731], [10.291, 3.077, 18.383], [1.214, 5.658, 17.091], [6.672, 7.93, 18.305], [6.675, 4.165, 22.038], [2.686, 9.626, 17.49], [4.926, 8.117, 22.403], [4.707, 1.706, 18.781], [4.926, 6.749, 20.932], [10.049, 9.774, 17.901], [3.171, 2.915, 20.452], [6.675, 5.633, 20.644], [10.178, 2.914, 20.455], [10.174, 4.164, 22.041], [3.173, 0.386, 20.647], [8.443, 0.512, 16.928], [4.922, 2.868, 22.403], [1.428, 8.114, 22.404], [5.046, 9.362, 15.772], [10.174, 5.634, 20.648], [1.356, 7.161, 18.788], [1.427, 2.867, 22.415], [1.424, 0.056, 22.465], [8.425, 0.06, 22.464], [5.028, 9.26, 18.491], [8.421, 5.312, 22.462], [6.682, 2.912, 20.455], [4.926, 0.058, 22.457], [1.37, 8.131, 13.868], [4.925, 1.499, 20.931], [6.682, 8.162, 20.449], [1.084, 0.293, 17.021], [1.424, 6.748, 20.929], [1.424, 5.31, 22.462], [8.426, 6.751, 20.93], [10.374, 4.339, 13.799], [8.62, 8.482, 14.778], [0.676, 5.568, 15.116], [2.067, 0.888, 13.083], [1.593, 4.299, 18.681], [10.175, 9.411, 22.035], [3.33, 7.937, 18.357], [8.379, 1.906, 18.738], [4.897, 4.163, 17.97], [3.177, 5.634, 20.648], [6.677, 9.414, 22.034], [10.177, 8.163, 20.448], [0.09, 7.425, 16.745], [6.458, 2.754, 18.249], [6.186, 6.89, 16.602], [1.424, 1.501, 20.939], [8.427, 1.503, 20.936], [3.174, 9.41, 22.034], [8.43, 2.868, 22.413], [10.133, 1.764, 16.914], [5.339, 4.666, 15.338], [3.174, 4.163, 22.039], [6.678, 0.385, 20.644], [4.988, 6.778, 18.866], [4.927, 5.311, 22.465], [8.428, 8.117, 22.405], [6.691, 8.3, 15.101], [3.174, 8.162, 20.447], [6.444, -0.294, 13.856], [1.109, 4.655, 12.43], [6.448, 1.092, 17.092], [10.131, 8.023, 18.421], [6.367, 2.363, 14.357], [2.699, 8.173, 12.729], [1.065, 2.735, 14.753], [2.976, 1.607, 16.476], [4.882, 5.593, 16.781], [0.576, 0.034, 15.19], [0.525, 1.161, 13.825]]}, "run_times": ["melt and quench of 2 cells with the learned potential PET-MAD, 64 runs (154 atoms): 1,910 to 7,190 s each on 4 vCPUs (AMD EPYC, Intel Xeon).", "r²SCAN relaxation, 128 runs (154 atoms): 103 to 840 s each on 16 vCPUs (AMD EPYC, Intel Xeon).", "HSE06 single point, 4 runs (154 atoms): 361 to 595 s each on 16 vCPUs (AMD EPYC)."]}